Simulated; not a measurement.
{"formula": "LiCaN", "space_group": "Pnma", "property": "spin–orbit splittings at the band edges", "method": {"name": "r²SCAN with spin–orbit coupling", "program": "dft", "known_error": "In our tests on 11 semiconductors with no atom heavier than tellurium, r²SCAN's split-off energies were typically 5% under the measured ones (in Carrier and Wei, arXiv:cond-mat/0403409), while its gaps are usually too narrow, and its spin splittings have had only one test against measurement (Sakano et al., arXiv:1205.3005)."}, "notes": ["The bands, and so the gap, were made self-consistent with spin–orbit coupling, with no atom moved.", "The crystal has an inversion, which with time reversal keeps every level twofold, so no band's spins are split.", "The remaining notes are on the crystal's structure and ground state.", "The gap in r²SCAN is typically 20 to 30% too narrow, by our tests."], "values": {"r²SCAN_gap_without_the_coupling_eV": 1.91, "r²SCAN_gap_with_the_coupling_eV": 1.91, "valence_top_at": "Γ", "conduction_bottom_at": "Γ", "valence_spin_splitting_meV": 0, "valence_spin_splitting_coefficient_α_eV_Å": 0, "conduction_spin_splitting_meV": 0, "conduction_spin_splitting_coefficient_α_eV_Å": 0}, "structure": {"cell": {"a": 8.453, "b": 3.643, "c": 5.507}, "sites": [["Li", "4c", 0.047, 0.25, 0.074], ["Ca", "4c", 0.156, 0.25, 0.5255], ["N", "4c", 0.4075, 0.25, 0.7393]], "relaxed_in": "r²SCAN", "starting_structure": "a calculated one from the Materials Project"}, "ground_state": {"method": "r²SCAN", "program": "dft", "energy_above_hull_meV_per_atom": 0, "magnetic_order": "none"}, "notes_on_the_results": {"notes": ["Without the coupling, neither edge is a threefold level that lies clear of the other bands, so no split-off energy is given."]}, "run_times": {"this_property": ["r²SCAN+SOC single point with band energies (12 atoms, 48 k-points, with a search for the band edges over many further k-points): 5 s on 16 vCPUs (AMD EPYC)."]}}